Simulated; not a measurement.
{"formula": "Ba2Mg3F10", "space_group": "C2/m", "property": "point defect", "of": {"defect": "Dy on Ba's site", "site": ["Ba", "4i", 0.1143, 0, 0.7203]}, "method": {"name": "r²SCAN supercell at one k-point, searched from several starting structures in PBEsol, corrected for its size, and set against HSE06's band edges, with the 4f electrons of Dy held in the core, as many as Dy³⁺ has", "program": "VASP 6.6.1, with our DFT code for the band edges and the permittivity, and pydefect 0.10.1 for the correction", "known_error": "This sort of defect wasn't checked systematically, but donors' levels deeper than 0.1 eV were 0.4 eV from measured ones on average, and anion vacancies' 0.6 eV; any level at which the 4f shell of Dy gains or loses an electron is missing, and so is any charge that needs one; formation energies were 0.5 eV off for Schottky and Frenkel pairs, nearly all in halides, and a like calculation of neutral oxygen vacancies was 0.8 eV off."}, "notes": ["Only the nearest neighbours are listed, so longer bonds may be left out.", "The remaining notes are on the crystal's structure and ground state.", "The gap of a halide in r²SCAN is typically 25 to 35% too narrow, by our tests."], "caution": "Some of these results are doubtful; see the notes after them.", "structure": {"cell": {"a": 18.487, "b": 5.931, "c": 7.783, "beta": 112}, "sites": [["Ba", "4i", 0.1143, 0, 0.7203], ["Ba", "4i", 0.2172, 0, 0.3154], ["Mg", "4g", 0, 0.2465, 0], ["Mg", "4i", 0.3227, 0, 0.984], ["Mg", "4i", 0.4262, 0, 0.5456], ["F", "4e", 0.25, 0.25, 0], ["F", "4h", 0, 0.2805, 0.5], ["F", "4i", 0.0168, 0, 0.1801], ["F", "4i", 0.2634, 0, 0.7195], ["F", "4i", 0.3664, 0, 0.2566], ["F", "4i", 0.4781, 0, 0.8179], ["F", "8j", 0.1107, 0.2473, 0.0263], ["F", "8j", 0.148, 0.262, 0.4736]], "relaxed_in": "r²SCAN", "starting_structure": "a calculated one from the Materials Project"}, "values": {"stable_charges": null, "transition_levels": null, "formation_energy_with_fermi_level_at_valence_band_top_eV": null, "formation_energy_with_fermi_level_in_mid_gap_eV": null}, "ground_state": {"method": "r²SCAN", "program": "our DFT code", "energy_above_hull_meV_per_atom": 0, "magnetic_order": "none"}, "notes_on_the_results": {"notes": ["Charges from +1 to −3 were calculated, in a supercell of 60 atoms whose images lie 9.7 Å apart. There, at one mean-value k-point, away from Γ, VASP relaxed 22 defect structures with PBEsol, and then, with r²SCAN, the best at each charge that the defect held. A relaxation stops, often at its first step in the second functional, once it is predicted to gain under 4 meV more in the first or 8 meV in the second, and that gain is counted. One that runs out of steps may have up to 50 meV left. The size correction (after Kumagai and Oba) uses a static permittivity of 8.7 to 11.4 by axis. Of two sites it is on the one that is lowest at a charge of +1, by 0.21 eV in PBEsol. Its other charges were started only there, and on another site its levels may differ.", "The band edges are HSE06's, by our DFT code, 9.5 eV apart. Aligned by the mean electrostatic potential, HSE06's valence-band top lies 1.08 eV below r²SCAN's, and its conduction-band bottom 0.26 eV above r²SCAN's, whose gap is 8.15 eV with the supercell's settings. Unless it is said below, a deep level stays put while those edges move, so its depth changes by that edge's shift.", "The defect's levels aren't settled, since at a charge of −3 the whole cell rearranged. Started from the same rearrangement, the perfect supercell gains nothing that matters in PBEsol, so the rearrangement is the defect's own, and reaches too far for this cell.", "The study goes on without counting those runs of the defect, so none of the numbers below is settled. As the Fermi level rises through the gap, the defect's charge goes from +1 to 0, then −1, then −2. (+1/0) lies 8.12 eV above the valence-band top and 1.36 eV below the conduction-band bottom. (0/−1) lies 8.97 eV above the valence-band top and 0.52 eV below the conduction-band bottom. (−1/−2) lies 9.48 eV above the valence-band top and 0.01 eV below the conduction-band bottom. A missing state could only deepen the donor level.", "At a charge of +1, it has 9 F at 2.25 to 2.61 Å, where Ba had 12 F at 2.72 to 3.02 Å (of which 3 F are now 3.40 to 3.58 Å away), and lies 0.3 Å off the site, and one F atom has moved 0.9 Å towards the defect's site. At a charge of 0, with one unpaired electron and 84% of the atoms' spin on one Dy, it has 7 F at 2.31 to 2.60 Å, where Ba had 12 F at 2.72 to 3.02 Å (of which 5 F are now 3.22 to 3.60 Å away), and lies 0.4 Å off the site. At a charge of −1, it has 6 F at 2.25 to 3.16 Å, where Ba had 12 F at 2.72 to 3.02 Å (of which 6 F are now 3.23 to 3.86 Å away), and lies 0.5 Å off the site. At a charge of −2, with one unpaired electron and 81% of the atoms' spin on one Dy, it has 6 F at 2.27 to 2.85 Å, where Ba had 12 F at 2.72 to 3.02 Å (of which 6 F are now 3.06 to 4.13 Å away), and lies 0.3 Å off the site, and one F atom has moved 1.5 Å away from the defect's site.", "Formation energy, not settled: −0.51 eV with the Fermi level in mid-gap (−5.26 eV at the valence-band top and 2.34 eV at the conduction-band bottom), under the conditions of growth that favour the defect most, with chemical potentials, counted from the elements at 0 K, of −1.07 eV for Dy and −1.12 eV for Ba, in equilibrium with elemental Mg, solid Ba₄Dy₃F₁₇ (structure by analogy) and solid Ba₂Mg₇F₁₈ (structure by analogy). Where the energy is below zero, the defect would form until it had moved the Fermi level.", "At a charge of 0 the defect can capture a hole from the valence-band top, which frees 8.12 eV. Its luminescence isn't settled, since its levels aren't, so these numbers are only for information. The atoms then move, by 7.2 amu^½ Å in mass-weighted distance, and give 1.71 eV to phonons, so the emission peaks at 6.41 eV. Of that relaxation, 0.70 eV is the correction for the cell's size, mostly for the ions' polarisation beyond it. The motion and its forces are only those within the cell. By the forces that set off that motion, the phonons' mean energy is 40 meV, and so the Huang–Rhys factor is 43. That makes the band 0.62 eV wide at half its height in the cold, and 0.76 eV at 300 K. The two states' parabolas cross 6.0 eV up, which is the classical barrier to capture without light. Any error in HSE06's gap passes into these energies.", "At a charge of −3 at least one starting structure didn't settle, or rearranged the whole cell, and is left out. The 4f electrons of Dy are held in the core, so any band edge, level or trapping that they would bring is left out. That near the conduction-band bottom, and at so high a charge, (−1/−2) may not lie in the gap at all, given the error of the correction for the cell's size.", "These further numbers aren't settled. Another state at a charge of −3 isn't counted, since the whole cell rearranged. If it is counted, then by r²SCAN's own states, at +1, 0, −1, −2 and −3, (−1/−3) lies 0.18 eV below the conduction-band bottom."]}, "run_times": {"this_property": ["Our DFT code, r²SCAN single point (30 atoms, 24 k-points): 8 s on 16 vCPUs (Intel Xeon).", "Our DFT code, HSE06 single point with band energies (30 atoms, 16 k-points, bands at 1 k-point): 2.1 min on 16 vCPUs (AMD EPYC).", "Our DFT code, r²SCAN single point with band energies (30 atoms, 48 k-points, bands at 4 k-points): 13 s on 16 vCPUs (AMD EPYC).", "Our DFT code, r²SCAN DFPT Γ-point phonons, permittivity and Born charges with their ground state (30 atoms, 24 k-points, further k-points of its own for the field's response): 5 s on one H100 GPU.", "pydefect, finite-size charge corrections, 26 runs: 2 to 3 s each on 4 vCPUs, summing to 64 s.", "Its runs, timed or not, include those on the perfect crystal, and any on an element, but not those behind its hull of competing phases."]}}